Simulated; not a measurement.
{"formula": "Cu3ReCl2F6", "space_group": "C2/m", "property": "electric field gradients and quadrupole couplings", "method": {"name": "r²SCAN+rVV10", "program": "dft", "known_error": "In our tests on 74 crystals, none a known magnet or with a U, 83 quadrupole couplings lay typically 10% from the measured ones, but small ones can be far off, and in four salts with nearly degenerate d orbitals Fe's Mössbauer splittings were mostly 1.6 to 3 times too large."}, "notes": ["The gradients are for atoms at rest. Vzz is the tensor's principal value of largest size. A coupling is the size of eQVzz/h, for the isotope's tabulated quadrupole moment Q (Stone, IAEA, INDC(NDS)-0833, 2021). A site's number counts its element's sites in the structure's order. The gradients are calculated with harder PAW data than usual, which can change the gradients at elements other than Re by about a tenth.", "Spin–orbit coupling is left out, which can move the gradients at and beside Re. In our tests it moved some heavy elements' by next to nothing, and Bi's in Bi₂Se₃ by over half.", "The gradients are those of the magnetic state, whose order, uneven filling of the orbitals or slight distortion can give a site a gradient or an asymmetry that the structure's symmetry forbids. Where it makes a site's atoms differ, the largest is given. An NQR line leaves out the hyperfine field of that order, which would split it.", "The remaining notes are on the crystal's structure and ground state.", "r²SCAN binds monovalent Cu in halides too weakly against divalent Cu and the metal, by 0.3 to 0.5 eV for each Cu atom in our tests against measurement. So it makes the real CuCl, CuBr and CuI unstable, and halides with less Cu too stable.", "Without a U, r²SCAN+rVV10 can turn an insulating oxide or halide with moments into a metal.", "The magnetic orders were compared without spin–orbit coupling, which is strong on Re, and can change which is lowest.", "r²SCAN+rVV10 can give a metal moments that are too large, or that the real one lacks, and can choose the wrong order."], "structure": {"cell": {"a": 13.493, "b": 5.791, "c": 4.534, "beta": 91.05}, "sites": [["Cu", "2a", 0, 0, 0], ["Cu", "4f", 0.25, 0.25, 0.5], ["Re", "2d", 0, 0.5, 0.5], ["Cl", "4i", 0.1944, 0, 0.1881], ["F", "4i", 0.3801, 0, 0.7227], ["F", "8j", 0.056, 0.2497, 0.7414]], "relaxed_in": "r²SCAN+rVV10", "starting_structure": "a calculated one from the Alexandria database"}, "values": {"sites": {"Cu1": {"Vzz_1e21_V_per_m2": -9.17, "asymmetry": 0.11, "isotope": "63Cu", "quadrupole_coupling_size_MHz": 48.8, "highest_NQR_line_MHz": 24.5}, "Cu2": {"Vzz_1e21_V_per_m2": -5.39, "asymmetry": 0.59, "isotope": "63Cu", "quadrupole_coupling_size_MHz": 28.7, "highest_NQR_line_MHz": 15.2}, "Re": {"Vzz_1e21_V_per_m2": -13.5, "asymmetry": 0.72, "Vzz_axis": "towards a neighbouring F", "isotope": "187Re", "quadrupole_coupling_size_MHz": 634, "highest_NQR_line_MHz": 176}, "Cl": {"Vzz_1e21_V_per_m2": -9.39, "asymmetry": 0.52, "isotope": "35Cl", "quadrupole_coupling_size_MHz": 18.6, "highest_NQR_line_MHz": 9.68}, "F1": {"Vzz_1e21_V_per_m2": 9.3, "asymmetry": 0.11}, "F2": {"Vzz_1e21_V_per_m2": 12.1, "asymmetry": 0.49}}}, "ground_state": {"method": "r²SCAN+rVV10", "program": "dft", "energy_above_hull_meV_per_atom": 35, "magnetic_order": "ferrimagnetic"}, "notes_on_the_results": {"notes": ["By Löwdin's projections, Re's d orbitals hold 4.64 electrons, and dxy + dx²−y² − (dxz + dyz)/2 − dz² is −0.01, with z along the axis of Vzz. These counts move charge from anions to cations, so they compare only between sites with like neighbours, and to about 0.03 electron. A positive imbalance makes Vzz more positive, but uneven p orbitals, which aren't counted, often outweigh it.", "At Cu1, Cu2, Cl, F1 and F2, a coarser mesh of k-points may change the gradient by up to a quarter, or by 0.04 × 10²¹ V/m² where it is small.", "The remaining notes are on the crystal's structure and ground state.", "The ground state's Fermi level lies about 0.3 eV below a gap of about 1.4 eV, with 1 hole between them for every 12 atoms."]}, "run_times": {"this_property": ["r²SCAN+rVV10 single point with electric field gradients, 2 runs (12 atoms, spin-polarised, 800 eV cutoff): 2.9 min (540 k-points) and 5.3 min (1,050 k-points) on 16 vCPUs (Intel Xeon).", "r²SCAN+rVV10 single point (12 atoms, 540 k-points, spin-polarised): 2.2 min on 16 vCPUs (Intel Xeon).", "Together these used 2.8 vCPU-hours."]}}